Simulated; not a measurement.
{"formula": "Cd4Te3Se", "space_group": "Pmm2", "property": "point defect", "of": {"defect": "F on Te's site", "site": ["Te", "1c", 0.5, 0, 0.2603]}, "method": {"name": "HSE06 supercell at one k-point, with the atoms held where r²SCAN+rVV10 left them after a search in PBEsol, and corrected for its size", "program": "VASP 6.6.1, with our DFT code for the band gap and the permittivities, and pydefect 0.10.1 for the correction", "known_error": "Twenty donors' levels were 0.13 eV from measured ones on average, but the eight deeper than 0.1 eV were 0.3 off and the worst 1.2."}, "notes": ["Charges from +1 to −1 were calculated, in a supercell of 48 atoms whose images lie 11.1 Å apart. There, at one mean-value k-point, away from Γ, VASP relaxed 14 defect structures with PBEsol, and then, with r²SCAN+rVV10, the best at each charge that the defect held. A relaxation stops, often at its first step in the second functional, once it is predicted to gain under 4 meV more in the first or 8 meV in the second, and that gain is counted. One that runs out of steps may have up to 50 meV left. The size correction (after Kumagai and Oba) uses a static permittivity of 10.4 to 10.5 by axis. Of two sites it is on the one that is lowest at a charge of +1, by 0.29 eV in PBEsol. Its other charges were started only there, and on another site its levels may differ.", "Only the nearest neighbours are listed, so longer bonds may be left out.", "The remaining notes are on the crystal's structure and ground state.", "Without spin–orbit coupling, a narrow gap in r²SCAN+rVV10 of a compound of Sb, Te, Hg or Tl can be too wide as well as too narrow.", "With spin–orbit coupling a gap in r²SCAN+rVV10 is usually too narrow, so it needn't be nearer the real one than the gap without."], "caution": "Some of these results are doubtful; see the notes after them.", "structure": {"cell": {"a": 4.538, "b": 9.084, "c": 6.394}, "sites": [["Cd", "1a", 0, 0, 0], ["Cd", "1b", 0, 0.5, 0.0353], ["Cd", "2h", 0.5, 0.2618, 0.5], ["Te", "1c", 0.5, 0, 0.2603], ["Te", "2g", 0, 0.2581, 0.7595], ["Se", "1d", 0.5, 0.5, 0.2581]], "relaxed_in": "r²SCAN+rVV10", "starting_structure": "a calculated one from the Materials Project"}, "values": {"host_band_gap_eV": 1.39, "stable_charges": [1, -1], "further_charges_may_be_stable": true, "transition_levels": [{"charges": "+1/-1", "above_valence_band_eV": 1.36, "below_conduction_band_eV": 0.04}]}, "ground_state": {"method": "r²SCAN+rVV10", "program": "our DFT code", "energy_above_hull_meV_per_atom": 8, "magnetic_order": "none"}, "notes_on_the_results": {"notes": ["VASP then ran HSE06 on three of the defect's structures and on the perfect cell, with the atoms held. Those are the states that were stable in r²SCAN or might become so, and the hybrid hasn't tested any other charge. The valence-band top is the perfect cell's highest level, moved by r²SCAN's step from its k-point to the true top, and the gap of 1.4 eV is HSE06's by our DFT code. These values leave out spin–orbit coupling, which narrows the ground state's gap by 0.21 eV.", "As the Fermi level rises through the gap, the defect's charge goes from +1 to −1. (+1/−1) lies 1.36 eV above the valence-band top and 0.04 eV below the conduction-band bottom. It takes more than one electron at once, but there the charge 0 lies 0.02 eV higher by a hydrogen-like estimate, so near that a negative U isn't shown.", "Counting from the valence-band top, the study from r²SCAN+rVV10's energies, in the same gap, has (+1/−1) at 1.14 eV.", "At a charge of +1, it has 3 Cd at 2.38 to 2.42 Å, where Te had 4 Cd at 2.82 Å (of which 1 Cd is now 4.25 Å away), and lies 0.7 Å off the site. At a charge of −1, it has 3 Cd at 2.24 to 2.60 Å, where Te had 4 Cd at 2.82 Å (of which 1 Cd is now 3.44 Å away), and lies 1.3 Å off the site, and one Cd atom has moved 1.1 Å towards the defect's site.", "The level (+1/−1) lies so near the conduction-band bottom that the charge −1 may not be stable."]}, "run_times": {"this_property": ["Our DFT code, r²SCAN single point, 2 runs (8 atoms): 12 s (36 k-points) and 19 s (140 k-points) on 4 vCPUs.", "Our DFT code, r²SCAN single point with band energies, 3 runs (8 atoms): from 8 s (36 k-points, bands at 4 k-points) to 22 s (36 k-points, bands at 78 k-points) on 4 vCPUs, summing to 50 s.", "Our DFT code, HSE06 single point with band energies (8 atoms, 72 k-points, bands at 1 k-point): 98 s on 16 vCPUs (AMD EPYC).", "Our DFT code, r²SCAN DFPT Γ-point phonons, permittivity and Born charges with their ground state (8 atoms, 96 k-points, 350-point k-mesh for the density and further k-points of its own for the field's response): 18 min on 4 vCPUs (Intel Xeon 6975P-C).", "pydefect, finite-size charge corrections, 14 runs: 2 to 3 s each on 4 vCPUs, summing to 30 s.", "Its runs, timed or not, include those on the perfect crystal, and the semilocal search for the defect's structures."]}}